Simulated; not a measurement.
{"formula": "PrMoO4Cl", "space_group": "P2_1/c", "property": "band gap", "method": {"name": "HSE06, without phonons or spin–orbit coupling", "program": "our DFT code"}, "notes": ["Real 4f levels can lie within the gap, and absorb light below it.", "The remaining notes are on the crystal's structure and ground state.", "Pr is calculated as trivalent, with its 4f electrons held in the core, so their moment and levels are left out. Its PAW file is pslibrary's, regenerated with an added f projector that was set by agreement with VASP.", "Pr's filled 4f level can really lie above the anions' bands, and narrow the gap greatly. Pr₂O₃'s measured optical gap is 3.9 eV (quoted by Boust et al., arXiv:2110.00400), while in our test HSE06 gave 5.3 with Pr's 4f shell frozen."], "caution": "The crystal's structure or ground state is in some doubt; see the notes after the results.", "values": {"band_gap_eV": 4.04, "gap_type": "direct", "valence_top_at": "Γ", "conduction_bottom_at": "Γ", "least_direct_gap_eV": 4.04}, "structure": {"cell": {"a": 19.138, "b": 5.845, "c": 7.913, "beta": 90.07}, "sites": [["Pr", "4e", 0.1046, 0.1962, 0.122], ["Pr", "4e", 0.3954, 0.695, 0.3729], ["Mo", "4e", 0.1783, 0.7433, 0.8399], ["Mo", "4e", 0.3216, 0.2472, 0.0889], ["O", "4e", 0.1322, 0.0098, 0.4071], ["O", "4e", 0.1356, 0.0187, 0.8449], ["O", "4e", 0.1719, 0.6786, 0.621], ["O", "4e", 0.232, 0.2348, 0.625], ["O", "4e", 0.2679, 0.7419, 0.8789], ["O", "4e", 0.3284, 0.1802, 0.8705], ["O", "4e", 0.3645, 0.5105, 0.658], ["O", "4e", 0.3673, 0.5179, 0.0949], ["Cl", "4e", 0.0106, 0.7357, 0.6282], ["Cl", "4e", 0.4896, 0.2352, 0.8749]], "relaxed_in": "r²SCAN", "starting_structure": "a calculated one from the Materials Project"}, "ground_state": {"method": "r²SCAN", "program": "our DFT code", "energy_above_hull_meV_per_atom": 0, "band_gap_eV": 3.16, "magnetic_order_without_4f_moments": "none"}, "notes_on_the_results": {"notes": ["The remaining notes are on the crystal's structure and ground state.", "Learned potentials relaxed some other structures of this formula and put them higher, and DFT didn't calculate them, so one may still be lower."], "on_the_method": {"known_error": "In our tests on 35 oxides of early transition metals to which it gave over 4 eV, HSE06's gap was always wider than the measured one, mostly an edge of absorption, by 1.0 eV on average."}}, "run_times": {"this_property": ["Our DFT code, HSE06 single point with band energies (56 atoms, 8 k-points, bands at 4 k-points): 6.8 min on 32 vCPUs (AMD EPYC)."]}}